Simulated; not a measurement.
{"formula": "HgCl", "space_group": "I4/mmm", "property": "effective masses", "method": {"name": "r²SCAN+rVV10 without spin–orbit coupling or phonons, as the bare bands' conductivity masses, averaged over each edge's carriers at 300 K", "program": "The DFT code and BoltzTraP2 26.3.1", "known_error": "We have no test on crystals of molecules, whose masses depend strongly on the functional, and whose real carriers often hop as small polarons."}, "notes": ["A carrier's mass is the harmonic mean over directions.", "The distance to the next band is the least at one k-point, among the states within 0.1 eV of the edge.", "Coordinates of k are in the reciprocal axes of the conventional cell.", "The remaining notes are on the crystal's structure and ground state.", "In a crystal of molecules, the gap in r²SCAN+rVV10 was typically 35 to 45% narrower than by G₀W₀ in our tests."], "structure": {"cell": {"a": 4.411, "c": 11.015}, "sites": [["Hg", "4e", 0, 0, 0.1161], ["Cl", "4e", 0, 0, 0.3389]], "relaxed_in": "r²SCAN+rVV10", "starting_structure": "a measured one from the Crystallography Open Database"}, "values": {"electron_mass_mₑ": 0.61, "electron_masses_by_direction_mₑ": {"in the ab plane": 0.97, "along c": 0.35}, "electron_density_of_states_mass_mₑ": 1.1, "effective_density_of_conduction_states_at_300_K_per_cm3": 2.8e+19, "conduction_bottom_at": "near k = (0.02, 0.02, 0.64)", "distance_to_the_next_conduction_band_eV": 3.72, "hole_mass_mₑ": 1.1, "hole_masses_by_direction_mₑ": {"in the ab plane": 0.81, "along c": 5.5}, "hole_density_of_states_mass_mₑ": 4.7, "effective_density_of_valence_states_at_300_K_per_cm3": 2.5e+20, "valence_top_at": "zone-boundary point k = (0.5, 0, 0.5)", "distance_to_the_next_valence_band_eV": 0.73}, "ground_state": {"method": "r²SCAN+rVV10", "program": "dft", "energy_above_hull_meV_per_atom": 0, "magnetic_order": "none"}, "run_times": {"this_property": ["r²SCAN+rVV10 single point with band energies, 7 runs (4 atoms, 75 k-points): from 3 s (bands at 60 k-points) to 12 s (bands at 320 k-points) on 4 vCPUs (AMD EPYC), summing to 58 s.", "BoltzTraP2, band interpolation and Boltzmann transport (4 atoms, 2 bands, 557 irreducible k-points): 27 s on 4 vCPUs (AMD EPYC).", "Together these used 5.7 vCPU-minutes."]}}